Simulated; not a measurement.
{"formula": "Ba3Cr2O8", "space_group": "C2", "property": "electric field gradients and quadrupole couplings", "method": {"name": "r²SCAN+U (U = 1 eV on Cr)", "program": "dft", "known_error": "In our tests on 74 crystals, none a known magnet or with a U, 83 quadrupole couplings lay typically 10% from the measured ones, but small ones can be far off, and in four salts with nearly degenerate d orbitals Fe's Mössbauer splittings were mostly 1.6 to 3 times too large."}, "notes": ["The gradients are for atoms at rest. Vzz is the tensor's principal value of largest size. A coupling is the size of eQVzz/h, for the isotope's tabulated quadrupole moment Q (Stone, IAEA, INDC(NDS)-0833, 2021). A site's number counts its element's sites in the structure's order.", "The gradients are those of the magnetic state, whose order, uneven filling of the orbitals or slight distortion can give a site a gradient or an asymmetry that the structure's symmetry forbids. Where it makes a site's atoms differ, the largest is given. An NQR line leaves out the hyperfine field of that order, which would split it.", "The remaining notes are on the crystal's structure and ground state.", "r²SCAN+U can choose the wrong magnetic order, or give one to a crystal that really has none.", "With a U, an order of the d orbitals can distort a crystal far more than it really does."], "caution": "The crystal's structure or ground state is in some doubt; see the notes after the results.", "structure": {"cell": {"a": 9.949, "b": 5.754, "c": 7.851, "beta": 114.82}, "sites": [["Ba", "2a", 0, 0, 0], ["Ba", "4c", 0.2057, 0.9772, 0.6178], ["Cr", "4c", 0.0931, 0.4771, 0.7795], ["O", "4c", 0.0116, 0.721, 0.2986], ["O", "4c", 0.017, 0.239, 0.3077], ["O", "4c", 0.1705, 0.4456, 0.0142], ["O", "4c", 0.2262, 0.4837, 0.6964]], "relaxed_in": "r²SCAN+U (U = 1 eV on Cr)", "starting_structure": "a measured one from the Crystallography Open Database"}, "values": {"sites": {"Ba1": {"Vzz_1e21_V_per_m2": -19.4, "asymmetry": 0.03, "isotope": "137Ba", "quadrupole_coupling_size_MHz": 111, "highest_NQR_line_MHz": 55.4}, "Ba2": {"Vzz_1e21_V_per_m2": -7.52, "asymmetry": 0.43, "isotope": "137Ba", "quadrupole_coupling_size_MHz": 42.9, "highest_NQR_line_MHz": 22.1}, "Cr": {"Vzz_1e21_V_per_m2": 8.5, "asymmetry": 0.43, "isotope": "53Cr", "quadrupole_coupling_size_MHz": 30.8, "highest_NQR_line_MHz": 15.9}, "O1": {"Vzz_1e21_V_per_m2": -4.72, "asymmetry": 0.43, "Vzz_axis": "at 88° to its shortest bond (to Cr)", "isotope": "17O", "quadrupole_coupling_size_MHz": 2.92, "highest_NQR_line_MHz": 0.847}, "O2": {"Vzz_1e21_V_per_m2": 4.01, "asymmetry": 0.74, "Vzz_axis": "towards a neighbouring Cr", "isotope": "17O", "quadrupole_coupling_size_MHz": 2.48, "highest_NQR_line_MHz": 0.685}, "O3": {"Vzz_1e21_V_per_m2": -3.94, "asymmetry": 0.54, "Vzz_axis": "at 89° to its shortest bond (to Cr)", "isotope": "17O", "quadrupole_coupling_size_MHz": 2.44, "highest_NQR_line_MHz": 0.696}, "O4": {"Vzz_1e21_V_per_m2": -4.8, "asymmetry": 0.56, "Vzz_axis": "at 89° to its shortest bond (to Cr)", "isotope": "17O", "quadrupole_coupling_size_MHz": 2.97, "highest_NQR_line_MHz": 0.845}}}, "ground_state": {"method": "r²SCAN+U", "program": "dft", "energy_above_hull_meV_per_atom": 0, "magnetic_order": "ferromagnetic"}, "notes_on_the_results": {"notes": ["By Löwdin's projections, O1's p orbital along the axis of Vzz holds 1.71 electrons, and the two across it 1.57 each on average; O2's p orbital along the axis of Vzz holds 1.52 electrons, and the two across it 1.66 each on average; O4's p orbital along the axis of Vzz holds 1.71 electrons, and the two across it 1.57 each on average. These counts move charge from anions to cations, so they compare only between sites with like neighbours, and to about 0.03 electron. So small an imbalance says little about the gradient.", "The remaining notes are on the crystal's structure and ground state.", "The crystal's relaxation began in space group R-3m with 13 atoms in the primitive cell, and didn't keep that symmetry.", "The electrons with a U may settle in several states, and this is the lowest that a search found in this cell.", "In our tests on oxides of tetravalent or pentavalent Cr, so narrow a gap in r²SCAN with a U was typically a quarter of HSE06's. So it may be several times too narrow, though the only one that we could set against measurement was too wide."]}, "run_times": {"this_property": ["r²SCAN+U single point with electric field gradients (13 atoms, 240 k-points, spin-polarised): 33 s on 16 vCPUs (AMD EPYC).", "r²SCAN+U single point (13 atoms, 240 k-points, spin-polarised): 32 s on 16 vCPUs (AMD EPYC).", "Together these used 17 vCPU-minutes."]}}